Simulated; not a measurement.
{"formula": "Rb2USb2S6", "space_group": "C2/m", "property": "Bader charges", "method": {"name": "r²SCAN+rVV10, with Bader's analysis of the density", "program": "our DFT code", "known_error": "In our tests on over 100 crystals, our DFT code's and VASP's mean charges of an element differed by 0.01 e in the median, and by about 0.3 e at most, in perchlorates, where our DFT code's match a calculation with all the electrons."}, "notes": ["A Bader charge is not an oxidation state: in a salt it's usually smaller, and in an alloy it also counts how the atoms share the space.", "Our own script averages the atoms' charges, and gives any maximum of the density on a bond between two like atoms of a non-metal or metalloid to those atoms.", "The values leave out spin–orbit coupling.", "The remaining notes are on the crystal's structure and ground state.", "A partly filled 5f shell has several states in r²SCAN, and a calculation can end in one that is up to 0.1 eV per atom above the lowest, with another gap and another ranking of the magnetic orders.", "The ground state's moments on uranium are the spins alone, without the orbital moments that spin–orbit coupling brings. The real moments on uranium, and their order, may be quite different, or they may vanish.", "r²SCAN puts the filled 5f levels of uranium too high and the empty ones too low, so the real gap may be much wider than r²SCAN's.", "The ground state leaves out spin–orbit coupling, which may narrow its gap.", "r²SCAN+rVV10 can choose the wrong magnetic order, or give one to a crystal that really has none."], "caution": "The crystal's structure or ground state is in some doubt; see the notes after the results.", "structure": {"cell": {"a": 6.981, "b": 12.092, "c": 8.076, "beta": 107.12}, "sites": [["Rb", "4g", 0, 0.1693, 0], ["U", "2c", 0, 0, 0.5], ["Sb", "4h", 0, 0.3301, 0.5], ["S", "4i", 0.2581, 0, 0.3108], ["S", "8j", 0.229, 0.1665, 0.6896]], "relaxed_in": "r²SCAN+rVV10", "starting_structure": "a calculated one from the Alexandria database"}, "values": {"mean_charges_e": {"Rb": 0.82, "U": 2.1, "Sb": 1.31, "S": -1.06}, "mean_basin_volumes_Å3": {"Rb": 28.6, "U": 19.9, "Sb": 20.5, "S": 32.0}}, "ground_state": {"method": "r²SCAN+rVV10", "program": "our DFT code", "energy_above_hull_meV_per_atom": 47, "magnetic_order": "antiferromagnetic", "kind_of_order_is_decided_in_this_method": false}, "notes_on_the_results": {"notes": ["The basins leave out 5% of the cell, where the density is under 0.001 electrons per bohr³.", "The remaining notes are on the crystal's structure and ground state.", "The magnetic order is undecided, since the lowest states are too close to rank with confidence."]}, "run_times": {"this_property": ["Our DFT code, r²SCAN+rVV10 single point with Bader charges (22 atoms, 60 k-points, spin-polarised): 7.2 min on 16 vCPUs (Intel Xeon)."]}}